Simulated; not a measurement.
{"formula": "La8IrSn2", "space_group": "C2/m", "property": "plasma frequency and Fermi velocity", "method": {"name": "r²SCAN", "program": "The DFT code and BoltzTraP2 26.3.1", "known_error": "In our tests on 28 metals, its plasma frequencies missed the measured ones by 13% in the median and were mostly too high, most of all in the magnets Fe and FeSn, at 1.7 and 2.6 times the measured."}, "notes": ["BoltzTraP2 interpolated the bands from 1214 irreducible k-points. The sums over the Fermi surface are at 300 K, without spin–orbit coupling. The plasma frequency is Drude's, unscreened. All electrons are taken to have one mean free path λ, which isn't calculated. Correlations that make electrons heavier are left out.", "These are the figures of the magnetic order that is given, and can change much with that order."], "caution": "The crystal's structure or ground state is in some doubt; see the notes after the results.", "structure": {"cell": {"a": 19.675, "b": 5.465, "c": 6.977, "beta": 109.71}, "sites": [["La", "4i", 0.0873, 0, 0.7492], ["La", "4i", 0.1466, 0, 0.3235], ["La", "4i", 0.2795, 0, 0.8564], ["La", "4i", 0.4916, 0, 0.7721], ["Ir", "2a", 0, 0, 0], ["Sn", "4i", 0.3298, 0, 0.3712]], "relaxed_in": "r²SCAN", "starting_structure": "a calculated one from the Alexandria database"}, "values": {"plasma_frequency_eV": 2.06, "rms_fermi_velocity_1e5_m_per_s": 2.27, "resistivity_times_mean_free_path_1e-16_ohm_m2": 28.7, "lowest_plasma_frequency_eV": 1.92, "highest_plasma_frequency_eV": 2.27, "resistivity_times_mean_free_path_along_best_axis_1e-16_ohm_m2": 25.2, "resistivity_times_mean_free_path_along_worst_axis_1e-16_ohm_m2": 33.4, "spin_polarisation_of_current_percent": 3}, "ground_state": {"method": "r²SCAN", "program": "dft", "energy_above_hull_meV_per_atom": 64, "magnetic_order": "ferromagnetic", "kind_of_order_is_decided_in_this_method": false}, "notes_on_the_results": {"notes": ["The plasma frequency is 2.27 eV at 13° from [10−1], 1.97 along b and 1.92 at 30° from the normal to the ab plane, with a root mean square of 2.06.", "The resistivity times λ is 25.2 × 10⁻¹⁶ Ω m² at 13° from [10−1], 28.5 along b and 33.4 at 29° from the normal to the ab plane, with a harmonic mean of 28.7.", "The mean plasma frequency is 1.48 eV for the majority spin and 1.43 eV for the minority spin, which add in squares. In these sums the two spins have 0.55 and 0.46 states per eV and atom, with root-mean-square velocities of 2.22 and 2.34 × 10⁵ m/s. With one relaxation time, the current's spin polarisation is 3%, in favour of the majority spin.", "The remaining notes are on the crystal's structure and ground state.", "The magnetic order is undecided, since the lowest states are too close to rank with confidence. DFT often gives a metal weak moments that the real one lacks, so this one's may not be real."]}, "run_times": {"this_property": ["r²SCAN single point with band energies, 8 runs (11 atoms, 243 k-points, spin-polarised): from 63 s (bands at 70 k-points) to 2.3 min (bands at 607 k-points) on 16 vCPUs (AMD EPYC), summing to 15 min.", "BoltzTraP2, band interpolation and Boltzmann transport, 4 runs (11 atoms): from 4 s (15 bands, 70 irreducible k-points) to 11 s (18 bands, 1,214 irreducible k-points) on 4 vCPUs (AMD EPYC), summing to 24 s.", "Together these used 4.0 vCPU-hours."]}}